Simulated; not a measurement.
{"formula": "KCuUSe3", "space_group": "Cmcm", "property": "lattice thermal conductivity", "of": {"temperature_K": 300}, "method": {"name": "the phonons' Boltzmann equation with three-phonon, four-phonon and isotope scattering but none by spins, and wave-like tunnelling between branches, on forces from r²SCAN+rVV10", "program": "The DFT code, phono3py 4.13 and FourPhonon 1.3, with our own scripts for the force constants", "known_error": "Our test against measurement left out runs that failed such a check."}, "notes": ["The crystal is taken as perfectly ordered, and any mixing of its elements on one kind of site, as in a solid solution, would usually lower the conductivity, and greatly if their masses differ widely.", "The forces are those of the ferromagnetic state that was calculated, at 0 K. Heat that the spins carry is left out, and so is their scattering of phonons. That scattering would lower the lattice's part, above all where the spins are disordered. In our test at 300 K, MnF₂, MnO and MnTe, and NiO and Fe₂O₃ with a U, came out at 0.7 to 1.4 times their measured conductivities, but Cr₂O₃ at 3.4 times.", "An element's sites are numbered in the order in which the structure lists them.", "Wavevectors q are in the reciprocal axes of the conventional cell. After ≡ comes the shortest equivalent one.", "The vibrations are calculated without spin–orbit coupling, which can shift them with such heavy atoms.", "The remaining notes are on the crystal's structure and ground state.", "A partly filled 5f shell has several states in r²SCAN, and a calculation can end in one that is up to 0.1 eV per atom above the lowest, with another gap and another ranking of the magnetic orders.", "The ground state's moments on uranium are the spins alone, without the orbital moments that spin–orbit coupling brings. The real moments on uranium, and their order, may be quite different, or they may vanish.", "r²SCAN puts the filled 5f levels of uranium too high and the empty ones too low, so the real gap may be much wider than r²SCAN's.", "r²SCAN+rVV10 can choose the wrong magnetic order, or give one to a crystal that really has none."], "caution": "Some of these results are doubtful; see the notes after them.", "values": {"conductivity_W_per_m_K": null}, "structure": {"cell": {"a": 4.09, "b": 14.267, "c": 10.7}, "sites": [["K", "4c", 0, 0.2547, 0.25], ["Cu", "4c", 0, 0.534, 0.25], ["U", "4a", 0, 0, 0], ["Se", "4c", 0, 0.9345, 0.25], ["Se", "8f", 0, 0.3694, 0.5645]], "relaxed_in": "r²SCAN+rVV10", "starting_structure": "a calculated one from the Materials Project"}, "ground_state": {"method": "r²SCAN+rVV10", "program": "dft", "energy_above_hull_meV_per_atom": 0, "magnetic_order": "ferromagnetic", "kind_of_order_is_decided_in_this_method": false}, "notes_on_the_results": {"notes": ["The conductivity isn't settled, since the fitted force constants miss the harmonic forces by 5.5%, where the limit is 5%. That is a failure of the fit, which in a magnet or a metal can come of the electrons changing their state as the atoms move.", "The solution itself came to 2.10 W/(m K), as a mean over directions. That and the figures below may be far off, and count as no values. The force constants were fitted to the forces in 118 randomly displaced supercells, with Born charges found by perturbation theory with PBEsol+U, on the crystal as relaxed in that, with a U of 4 eV on uranium.", "By direction, the solution came to 3.23 W/(m K) along a, 0.68 along b and 2.40 along c.", "The heat capacity is 1.54 MJ/(m³ K). In displacements as large as classical thermal motion's, the cubic forces are 24% of the harmonic ones. The strongest bonds set that figure, which says little of a loosely held atom. Over all the modes, most of which carry little heat, the phonons' widths are on average 2.3% of their frequencies. Four-phonon collisions make 9% of the scattering of those that carry the heat.", "Half of the heat is carried by phonons below 39 cm⁻¹, and nine tenths below 84, in a spectrum that reaches 213. Half is carried by free paths of over 21 nm, in modes that hold 1.8% of the heat capacity. Half is carried by phonons that are faster than 1.7 km/s, and half by those that live longer than 11 ps. These medians follow whichever modes still carry the heat, so more scattering can raise them. Those figures are of the mean over directions. In the worst one, half of the heat is carried by modes that hold 0.15% of the heat capacity, and the carriers' velocities have a median component that way of 1.2 km/s, and their lifetimes a median of 30 ps. In the best, those are 1.5%, 1.4 km/s and 11 ps.", "By frequency, in steps of 20 cm⁻¹ from zero, the shares of the heat are 17, 35, 27, 10, 3, 2 and 3%, with 4% above 140. By branch, counted from the lowest at each wavevector, the first 6 carry 19, 20, 23, 9, 12 and 3%, and the other 30 together 13%.", "These are the 8 modes with the largest shares of the heat on this mesh of 750 wavevectors, each with its number of equivalent wavevectors, its frequency, speed and lifetime, and their joint share: branch 3 at q = (1/15, 0, 0), ×2, 19 cm⁻¹, 3.5 km/s, 72 ps, 2.9%; branch 3 at q = (0, 0, 1/5), ×2, 25 cm⁻¹, 3.8 km/s, 37 ps, 2.1%; branch 3 at q = (0, 1/5, 1/5), ×4, 26 cm⁻¹, 3.5 km/s, 28 ps, 2.1%; branch 3 at q = (1/15, 1/5, 1/5), ×8, 30 cm⁻¹, 3.2 km/s, 19 ps, 2.0%; branch 2 at q = (1/15, 0, 1/5), ×4, 21 cm⁻¹, 2.4 km/s, 54 ps, 1.9%; branch 3 at q = (1/15, 0, 1/5), ×4, 29 cm⁻¹, 3.5 km/s, 25 ps, 1.8%; branch 1 at q = (1/15, 1/5, 0), ×4, 12 cm⁻¹, 1.7 km/s, 110 ps, 1.7%; branch 3 at q = (0, 1/5, 0), ×2, 12 cm⁻¹, 2.4 km/s, 100 ps, 1.6%. The modes nearest Γ also stand for the longer waves that the mesh misses, so their shares, and those of the lowest frequencies, depend on the mesh.", "It would be 10% higher without four-phonon scattering, 1% higher with one isotope of each element, and 2% lower by relaxation times, which treat every collision as resisting the flow. Tunnelling between modes gives 5% of it, or 0.10 W/(m K), which is left out of the shares of the heat above. Our own correction for the longest sound waves, which phono3py's mesh samples poorly, gives 10% of the conductivity. In grains of 100 nm, whose walls scatter every phonon, it is 1.58 W/(m K), or 75% as much. That includes 0.10 W/(m K) of tunnelling, which was calculated again with the walls' scattering added to the modes' widths. Of the heat in those grains, tunnelling aside, half is carried below 45 cm⁻¹ and nine tenths below 110, and the lowest three branches carry 55%. With tunnelling, the conductivity within such a grain is 2.48 W/(m K) along a, 0.45 along b and 1.82 along c. Tunnelling isn't calculated again for the mean values without four-phonon scattering and with one isotope of each element, but is held at 0.10 W/(m K).", "By the fitted force constants, the lowest optical mode at Γ is 40 cm⁻¹, with 54% of its kinetic energy on U, 34% on Se (29% on Se2) and 11% on K; and the lowest mode of the waves that double the cell, at the zone-boundary point q = (1, 0, 0) ≡ (0, 1, 0), is 15 cm⁻¹, moving the atoms mostly along c, with 42% of its kinetic energy on U and 41% on Se (31% on Se2 and 10% on Se1). Under 40 cm⁻¹ the fit can be off by tens of cm⁻¹, and can hide a weak instability. A mode can be low because its atoms are heavy, so these shares needn't show which atom is held most loosely.", "Its harmonic spectrum, by frozen waves, isn't settled, since shifts of the atoms by about 0.003 Å changed the energy or the moments by more than harmonic forces allow. So its stability isn't known, and the same may have spoilt the numbers here.", "The remaining notes are on the crystal's structure and ground state.", "The magnetic order is undecided, since the lowest states are too close to rank with confidence."]}, "run_times": {"this_property": ["Drawing of randomly displaced supercells: 1 s on 4 vCPUs (AMD EPYC).", "r²SCAN+rVV10 single point, 122 runs (spin-polarised): from 3.5 min (36 atoms, 45 k-points) to 39 min (60 atoms, 40 k-points) on 16 vCPUs, summing to 27 h.", "PBEsol+U single point, with its SCF unconverged (12 atoms, 48 k-points, spin-polarised): 2.1 min on 4 vCPUs (AMD EPYC).", "PBEsol+U single point (12 atoms, 48 k-points, spin-polarised): 1.8 min on 16 vCPUs (AMD EPYC).", "PBEsol+U single point, 4 runs (12 atoms, spin-polarised): from 16 s (24 k-points, light settings) to 2.0 min (144 k-points) on 4 vCPUs (AMD EPYC), summing to 3.3 min.", "PBEsol+U search for the lowest filling of the orbitals, 2 runs (12 atoms, 10 k-points, spin-polarised, light settings): 18 s to 4.0 min each on 4 vCPUs (AMD EPYC).", "PBEsol+U relaxation (12 atoms, 48 k-points, spin-polarised, 6 steps): 4.1 min on 4 vCPUs (AMD EPYC).", "PBEsol+U single point with band energies (12 atoms, 144 k-points, bands at 53 k-points, spin-polarised): 32 s on 16 vCPUs (AMD EPYC).", "PBEsol+U single point with band energies, 2 runs (12 atoms, 144 k-points, spin-polarised): 68 s (bands at 11 k-points) and 75 s (bands at 15 k-points) on 4 vCPUs (AMD EPYC).", "PBEsol+U DFPT permittivity and Born charges with their ground state (12 atoms, 96 k-points, 720-point k-mesh for the field's response in a reduced basis, spin-polarised): 9.8 min on 32 vCPUs (Intel Xeon).", "phono3py and FourPhonon, phonon Boltzmann transport with three-phonon scattering and randomly sampled four-phonon processes, after a fit of force constants to given forces (12 atoms, 750 three-phonon q-points): 5.0 min on 16 vCPUs (Intel Xeon).", "Together these used 435 vCPU-hours."]}}